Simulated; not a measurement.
{"material": "amorphous Si₇₁Al₂₉ oxynitride with 31% N", "family": "silicate glasses and oxynitrides", "design": {"base": "Si", "second": "Al", "second_percent": 29, "third": null, "third_percent": 0, "fourth": null, "fourth_percent": 0, "nitrogen": 31}, "nominal_atomic_percent": {"Al": 11.13, "N": 19.1, "O": 42.52, "Si": 27.24}, "method": "One cell of this glass, which learned potentials quenched from the melt and DFT then relaxed. One cell's values scatter about the glass's. Springs kept the hot anions from pairing. So fast a quench leaves more disorder than a real glass has, and the composition may really crystallise or unmix. VASP then calculated the cells in r²SCAN+rVV10 at one k-point, without spin. A cell counts as relaxed if no force is over 0.15 eV/Å. A learned potential proposes how the ions follow a strain or a field, and directions in which it slides are pinned. That can leave one cell's modulus a fifth too high. The moduli are Voigt's averages, an upper bound. Neighbours are counted within 1.32 times the cation's usual distance to its three nearest anions, and their means are over the cations. The mean bond length averages each kind of bond's median. The formation energy is from the elements' crystals and molecules, whose runs had their own cutoff and k-meshes, with no correction. The electrons' responses are plain r²SCAN's. The spectrum is of independent electrons on a finer mesh, with the empty bands raised by HSE06's shift. Tauc's line is fitted where α is 30,000 to 200,000 per cm, and no gap is given where it ends well below the cells' lowest transitions. The index is at 633 nm, from ε∞ in a finite field, with that spectrum's dispersion.", "check_against_measurements": {"summary": "Against measurements on dense films and bulk glasses of oxides and oxynitrides, this method's mean error, and its root-mean-square error in a change, were: density 1% low and 5% (45 cases); Young's modulus 18% low and 21% (29 cases); index 1% high and 3% (34 cases); dielectric constant κ 3% low and 37% (76 cases); Tauc gap 13% low and 23% (31 cases, and 1 with no value). Over amorphous materials of all sorts, they were 1% high and 2% for 50 bond lengths, and 1% high and 13% for 53 coordination numbers. No formation energy or thermal conductivity was compared.", "properties": {"density": {"bar": "met", "least_change_taken_as_resolved": "12%"}, "Young's modulus": {"bar": "missed, with an error in a change of 21% (23% among films), against a bar of 11% and 64% for predicting no change", "least_change_taken_as_resolved": "26%"}, "refractive index": {"bar": "missed, with an error in a change of 4.1% among films, against a bar of 3.5% and 19% for predicting no change", "least_change_taken_as_resolved": "7%"}, "dielectric constant κ": {"bar": "missed, with an error in a change of 37% (45% among films), against a bar of 15% and 90% for predicting no change", "least_change_taken_as_resolved": "45%"}, "Tauc gap": {"bar": "missed, with an error in a change of 23%, against a bar of 9% and 39% for predicting no change", "least_change_taken_as_resolved": "26%"}, "mean bond length": {"bar": "missed, with an error in a change of 2.7% among films, against a bar of 2% and 22% for predicting no change", "least_change_taken_as_resolved": "4%"}, "mean coordination number": {"bar": "missed, with an error in a change of 13% (15% among films), against a bar of 10% and 69% for predicting no change", "least_change_taken_as_resolved": "17%"}}}, "atoms_in_the_cell": {"Al": 11, "N": 19, "O": 42, "Si": 27}, "density_g_per_cm3": 2.721, "youngs_modulus_gpa": 142.518, "mean_coordination": 4.053, "mean_bond_length_angstrom": 1.722, "formation_energy_ev_per_atom": -2.334, "static_dielectric_constant": 6.219, "refractive_index": 1.697, "tauc_gap_ev": 5.632, "bulk_modulus_gpa": 91.152, "shear_modulus_gpa": 57.494, "electronic_dielectric_constant": 2.829, "hse06_gap_between_levels_at_gamma_ev": 4.422, "failures": [], "structure_from_the_learned_potential": {"cubic_cell_side_angstrom": 10.687, "positions_angstrom": {"Al": [[2.956, 3.821, 4.312], [9.099, 8.854, 4.565], [5.411, 0.223, 6.735], [8.909, 6.117, 2.745], [5.461, 1.905, 1.454], [5.354, 4.079, 9.602], [7.039, 6.276, 0.73], [8.363, 3.595, 4.543], [8.383, 4.685, 7.668], [10.365, 6.061, 5.425], [9.743, 2.25, 8.631]], "N": [[10.601, 1.149, 9.849], [1.858, 4.881, 8.404], [0.468, 2.188, 7.5], [3.782, 4.423, 10.641], [10.324, 10.189, 4.486], [9.6, 4.988, 4.16], [6.0, 1.089, 3.006], [9.78, 9.22, 0.173], [7.902, 6.482, 7.715], [7.564, 5.192, 2.009], [1.23, 3.375, 4.778], [9.508, 2.321, 3.816], [7.946, 7.606, 10.285], [5.274, 3.635, 1.917], [6.192, 1.697, 5.95], [6.621, 3.723, 4.204], [9.929, 6.466, 1.16], [10.359, 6.901, 8.917], [2.727, 1.608, 9.675]], "O": [[1.515, 0.046, 0.947], [7.484, 10.264, 9.598], [1.638, 10.637, 7.933], [2.822, 2.672, 6.799], [8.667, 7.64, 3.493], [6.852, 9.909, 6.928], [1.721, 0.833, 5.279], [2.835, 2.411, 1.635], [3.351, 7.321, 4.453], [3.711, 7.033, 7.011], [0.458, 4.243, 2.212], [8.276, 1.284, 7.847], [4.475, 4.295, 8.097], [2.987, 4.706, 2.795], [9.827, 0.556, 1.871], [1.702, 9.038, 6.069], [3.406, 6.817, 9.626], [5.898, 7.477, 1.108], [4.134, 2.576, 4.357], [8.073, 10.361, 3.818], [3.305, 4.923, 5.802], [4.282, 0.59, 0.578], [6.453, 5.537, 9.859], [9.093, 9.158, 7.923], [5.099, 0.685, 8.388], [5.834, 8.908, 3.341], [8.383, 3.404, 6.34], [1.326, 6.847, 2.706], [3.928, 10.273, 6.201], [1.299, 6.453, 5.68], [6.987, 3.54, 8.234], [1.963, 9.35, 3.518], [9.605, 7.647, 5.971], [5.419, 6.136, 3.292], [7.244, 9.928, 1.376], [5.524, 2.365, 10.27], [9.65, 4.093, 8.969], [3.678, 7.944, 2.091], [1.468, 5.648, 0.22], [10.094, 5.233, 6.961], [3.382, 9.084, 8.436], [5.655, 7.794, 8.652]], "Si": [[5.708, 2.27, 4.358], [3.654, 3.916, 1.557], [0.166, 5.255, 8.428], [4.058, 7.653, 8.454], [9.757, 7.474, 10.503], [1.27, 10.032, 4.827], [5.212, 7.585, 2.536], [6.201, 4.707, 2.875], [9.278, 7.554, 7.612], [8.03, 9.313, 0.113], [2.686, 5.404, 9.891], [3.098, 4.166, 7.333], [1.392, 2.229, 6.052], [2.864, 6.549, 5.745], [1.288, 1.262, 8.75], [6.681, 10.224, 2.891], [9.518, 0.646, 3.483], [2.715, 9.779, 7.123], [4.428, 1.263, 9.661], [10.59, 0.057, 0.511], [0.71, 5.767, 1.627], [2.651, 1.148, 0.656], [7.222, 2.429, 7.03], [10.668, 3.625, 3.664], [7.915, 10.277, 8.039], [2.506, 7.866, 3.172], [6.927, 6.895, 8.998]]}}, "structure_relaxed_by_dft": {"cubic_cell_side_angstrom": 10.675, "positions_angstrom": {"Al": [[2.958, 3.826, 4.294], [9.074, 8.848, 4.57], [5.414, 0.201, 6.717], [8.901, 6.115, 2.74], [5.44, 1.882, 1.45], [5.379, 4.058, 9.556], [7.033, 6.267, 0.721], [8.349, 3.594, 4.555], [8.372, 4.691, 7.672], [10.341, 6.063, 5.421], [9.733, 2.259, 8.635]], "N": [[10.59, 1.155, 9.844], [1.868, 4.883, 8.383], [0.462, 2.193, 7.493], [3.796, 4.403, 10.606], [10.309, 10.17, 4.48], [9.583, 4.981, 4.156], [5.972, 1.084, 3.015], [9.757, 9.221, 0.189], [7.9, 6.487, 7.71], [7.562, 5.183, 2.0], [1.234, 3.372, 4.766], [9.489, 2.321, 3.824], [7.938, 7.603, 10.27], [5.277, 3.619, 1.914], [6.188, 1.688, 5.945], [6.611, 3.72, 4.207], [9.923, 6.458, 1.158], [10.354, 6.904, 8.915], [2.731, 1.583, 9.654]], "O": [[1.516, 0.032, 0.95], [7.462, 10.249, 9.587], [1.61, 10.617, 7.913], [2.823, 2.667, 6.79], [8.661, 7.63, 3.494], [6.858, 9.881, 6.912], [1.717, 0.835, 5.271], [2.856, 2.389, 1.625], [3.357, 7.317, 4.441], [3.678, 7.035, 7.017], [0.451, 4.232, 2.21], [8.261, 1.289, 7.85], [4.482, 4.299, 8.067], [2.985, 4.699, 2.77], [9.81, 0.572, 1.876], [1.692, 9.016, 6.062], [3.388, 6.821, 9.631], [5.906, 7.478, 1.109], [4.123, 2.577, 4.364], [8.056, 10.348, 3.825], [3.307, 4.925, 5.782], [4.289, 0.561, 0.565], [6.443, 5.533, 9.844], [9.104, 9.165, 7.926], [5.119, 0.677, 8.369], [5.832, 8.891, 3.353], [8.359, 3.411, 6.351], [1.34, 6.833, 2.686], [3.926, 10.244, 6.19], [1.293, 6.441, 5.643], [6.965, 3.539, 8.254], [1.963, 9.343, 3.511], [9.587, 7.65, 5.966], [5.414, 6.122, 3.283], [7.22, 9.937, 1.379], [5.527, 2.351, 10.257], [9.639, 4.091, 8.963], [3.682, 7.943, 2.079], [1.454, 5.601, 0.2], [10.079, 5.243, 6.96], [3.369, 9.093, 8.443], [5.639, 7.791, 8.647]], "Si": [[5.696, 2.269, 4.359], [3.664, 3.907, 1.537], [0.174, 5.258, 8.427], [4.042, 7.658, 8.459], [9.753, 7.476, 10.501], [1.266, 10.02, 4.822], [5.212, 7.576, 2.536], [6.2, 4.69, 2.868], [9.279, 7.557, 7.612], [8.009, 9.308, 0.124], [2.694, 5.387, 9.874], [3.098, 4.164, 7.314], [1.387, 2.233, 6.047], [2.859, 6.548, 5.734], [1.28, 1.259, 8.734], [6.663, 10.217, 2.9], [9.503, 0.646, 3.489], [2.703, 9.766, 7.115], [4.431, 1.248, 9.638], [10.575, 0.065, 0.519], [0.712, 5.75, 1.613], [2.655, 1.126, 0.645], [7.199, 2.429, 7.037], [10.651, 3.622, 3.665], [7.91, 10.268, 8.034], [2.508, 7.862, 3.158], [6.916, 6.895, 8.984]]}}, "run_times": ["melt and quench on the learned potential PET-MAD-S 1.6 (with VASP's single points, to correct its pressure), 6 runs (99 atoms): 6,253 to 10,341 s each on 4 vCPUs (AMD EPYC).", "r²SCAN+rVV10 relaxation in VASP, 6 runs (99 atoms): 274 to 391 s each on 16 vCPUs (AMD EPYC).", "r²SCAN response to a field in VASP, 4 runs (99 atoms): 786 to 1,030 s each on 16 vCPUs (AMD EPYC).", "r²SCAN+rVV10 force constants in VASP, 4 runs (99 atoms): 491 to 570 s each on 16 vCPUs (AMD EPYC).", "r²SCAN+rVV10 elastic constants in VASP, 6 runs (99 atoms): 644 to 953 s each on 16 vCPUs (AMD EPYC, Intel Xeon).", "HSE06 levels in VASP, 4 runs (99 atoms): 134 to 165 s each on 16 vCPUs (AMD EPYC, Intel Xeon).", "r²SCAN optical spectrum in VASP, 4 runs (99 atoms): 348 to 427 s each on 16 vCPUs (AMD EPYC, Intel Xeon)."]}